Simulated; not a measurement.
{"title": "The residual resistivity of CuAl2 (θ phase) with a long-range order of 0.89", "composition, at.%": {"Cu": 33.3, "Al": 66.7}, "the perfect crystal": "CuAl2 (θ phase), I4/mcm (140)", "series": ["The residual resistivity of CuAl2 (θ phase) as it loses its order", "The residual resistivity of aluminides with a long-range order of about 0.9"], "method": "The Kubo–Greenwood formula, summed by our own script on the levels and velocities of plane-wave PAW DFT in VASP 6.6.1, in r²SCAN, PBEsol and LDA, all on structures that PBEsol relaxed at 400 eV on 2×2×2 k-points. Each method has one self-consistent run on each cell, on 8 other inequivalent k-points, at 400 eV, with a Gaussian smearing of 0.1 eV and the PBE PAW datasets Al and Cu. The runs have no spin, and no moments were tried. A periodic cell conducts perfectly by itself, so each one's conductivity, as a mean over directions, was summed with an added scattering rate η of 0.1 to 0.5 eV (a Lorentzian's half width), and fitted to 1/(ρ + aη) + cη. The result is the cells' mean ρ, and the extrapolation is our own. The atoms are at rest, so it leaves out phonons, as well as grain boundaries, surfaces, spin–orbit coupling and localisation beyond the cell.", "structures found by": "Three supercells of different shapes each had 70 Cu and 140 Al sites. In each, 5 random atoms of each element swapped places. The long-range order is 1 less the shares of each element's sites that hold the other, so that 0 is random. Each cell was shaken and relaxed on the learned potential PET-MAD, and PBEsol then relaxed its atoms and its cell. The disorder is frozen in, and wasn't annealed. We didn't calculate whether the crystal would hold so much, or would hold it in this form, so a real film may instead have other defects, clusters or a second phase.", "our tests": "We compared about 680 of our results with about 3 defects for each 100 sites, in PBEsol, with the dilute limit by another method and program, which they needn't match exactly. In hosts with ample carriers, about 530 defects with no spin gave a median of 0.99 times that limit, with four fifths between 0.78 and 1.22 times, and all between 0.3 and 2.5. Another 70 weak scatterers, whose limit is under 5 µΩ·cm, gave 0.8 to 2.3 times, and 34 that were run with spin 0.2 to 1.9. In semimetals and other hosts with few carriers, 46 gave 0.1 to 3.3 times. That leaves out the cases that we call unresolved and ten whose guests lay in another place, and no larger amount was compared. The functionals share these errors, so their spread is no bound on them.", "lab check": "This method narrowly passed its lab check on crystals. r²SCAN (or PBEsol, for three with moments) was off by a factor of 1.32 on average, where our limit for passing is 1.35, against the measured residual resistivities of 21 crystals with 2 to 26% of vacancies or solutes. It gave 0.6 to 1.3 times the measured value, but 3.5 times for one nitride whose perfect crystal is unstable. It put in the right order all ten pairs that differ only in amount, and whose measured values differ by over 20%. None had interstitials or exchanged atoms, and none was of NiAl, TiN, Ru, Mo, Rh or Ir.", "doubts": ["The perfect crystal should give zero, but gives 0.77 µΩ·cm in r²SCAN, 0.72 µΩ·cm in PBEsol and 0.66 µΩ·cm in LDA, as the fit can take low transitions between a crystal's own bands for scattering. This value may be too high by about as much."], "the methods' range, as % of their mean": 13, "each element's rough share of the states at the Fermi level within the atoms' spheres, in r²SCAN, %": {"Cu": 55, "Al": 45}, "the first cell": {"vectors, Å": [[-12.05, -6.025, 4.766], [-6.046, 12.061, -4.804], [-3.041, -9.054, -12.005]], "atoms, Å": [["Al", -17.13, -2.03, -9.64], ["Al", -16.04, -7.0, -7.25], ["Al", -15.96, -5.04, -9.6], ["Al", -17.16, -3.97, -7.24], ["Al", -14.14, 0.99, -12.04], ["Al", -13.04, -3.97, -9.62], ["Al", -13.04, -2.04, -12.04], ["Al", -14.15, -0.93, -9.63], ["Al", -5.07, -8.11, -9.66], ["Al", -10.03, -0.97, -12.01], ["Al", -10.09, 1.02, -14.51], ["Al", -11.13, 2.05, -12.04], ["Al", -14.13, -5.07, -7.23], ["Al", -13.03, -10.0, -4.83], ["Al", -13.02, -8.09, -7.22], ["Al", -14.12, -7.0, -4.82], ["Al", -11.2, -2.02, -9.65], ["Al", -9.88, -6.84, -7.23], ["Al", -10.04, -5.18, -9.69], ["Al", -11.24, -3.97, -7.17], ["Al", -9.06, -3.09, -8.39], ["Al", -8.12, 0.94, -12.03], ["Al", -6.91, -4.06, -9.64], ["Al", -6.98, -2.11, -12.02], ["Al", -8.09, -0.9, -9.65], ["Al", -13.06, 2.06, -9.63], ["Al", -6.99, -8.09, -7.24], ["Al", -8.09, -6.97, -4.86], ["Al", -5.09, -2.08, -9.61], ["Al", -10.0, 5.06, -12.03], ["Al", -3.98, -5.07, -9.63], ["Al", -5.1, -4.02, -7.21], ["Al", -11.1, -8.08, -4.85], ["Al", -16.04, -0.95, -7.23], ["Al", -16.05, 0.97, -9.65], ["Al", -17.15, 2.05, -7.24], ["Al", -14.15, 0.97, -7.22], ["Al", -13.04, -3.99, -4.83], ["Al", -13.07, -2.02, -7.22], ["Al", -14.15, -0.96, -4.82], ["Al", -11.14, 3.94, -9.63], ["Al", -10.05, -0.86, -7.19], ["Al", -10.04, 0.95, -9.62], ["Al", -11.15, 2.05, -7.22], ["Al", -2.06, -5.09, -7.2], ["Al", -7.03, 2.03, -9.62], ["Al", -19.07, -2.06, -7.24], ["Al", -8.09, 5.03, -9.6], ["Al", -11.13, -2.06, -4.82], ["Al", -10.0, -6.98, -2.44], ["Al", -10.0, -5.06, -4.86], ["Al", -11.08, -3.98, -2.41], ["Al", -8.06, 0.99, -7.14], ["Al", -7.07, -4.06, -4.91], ["Al", -6.94, -2.05, -7.17], ["Al", -8.09, -0.93, -4.82], ["Al", -17.16, -2.09, -4.82], ["Al", -3.99, -0.98, -7.2], ["Al", -16.05, -5.1, -4.86], ["Al", -5.11, 2.02, -7.18], ["Al", -5.21, -2.09, -4.85], ["Al", -10.08, 5.03, -7.22], ["Al", -4.01, -5.19, -4.86], ["Al", -5.19, -4.02, -2.39], ["Al", -3.04, -3.0, -3.62], ["Al", -14.11, -5.1, -2.43], ["Al", -18.97, 2.02, -4.88], ["Al", -13.01, -8.1, -2.44], ["Al", -14.06, -6.91, -0.08], ["Al", -6.02, 5.99, -5.99], ["Al", -11.11, -8.06, -0.03], ["Al", -15.93, -1.02, -2.46], ["Al", -16.05, 0.96, -4.83], ["Al", -17.16, 2.18, -2.45], ["Al", -8.1, -5.07, -2.43], ["Al", -13.06, 2.06, -4.82], ["Al", -13.06, 3.97, -7.23], ["Al", -14.17, 5.11, -4.82], ["Al", -14.2, 1.03, -2.46], ["Al", -13.04, -3.98, 0.02], ["Al", -13.07, -2.19, -2.47], ["Al", -14.11, -1.13, 0.13], ["Al", -12.06, -0.07, -1.22], ["Al", -11.16, 3.97, -4.81], ["Al", -9.88, -0.96, -2.48], ["Al", -10.02, 0.96, -4.81], ["Al", -11.11, 2.14, -2.45], ["Al", -8.18, 6.9, -7.21], ["Al", -7.07, 3.84, -7.21], ["Al", -8.19, 5.02, -4.78], ["Al", -11.09, -2.19, 0.14], ["Al", -16.06, 5.14, -2.43], ["Al", -10.04, -5.0, 0.07], ["Al", -8.04, 1.03, -2.49], ["Al", -6.99, -3.97, -0.02], ["Al", -7.0, -2.05, -2.41], ["Al", -8.07, -0.95, 0.0], ["Al", -5.17, 3.74, -4.75], ["Al", -4.0, -0.87, -2.33], ["Al", -4.01, 0.9, -4.79], ["Al", -5.12, 2.03, -2.39], ["Al", -2.02, 0.96, -2.36], ["Al", -7.07, 8.18, -4.79], ["Al", -0.97, -1.94, -2.29], ["Al", -18.15, -5.99, -10.81], ["Al", -14.13, 7.03, -2.42], ["Al", -12.96, 2.12, -0.03], ["Al", -13.06, 4.01, -2.43], ["Al", -17.15, -3.83, -12.07], ["Al", -5.08, -2.05, -0.01], ["Al", -10.01, 5.09, -2.43], ["Al", -10.04, 6.98, -4.83], ["Al", -11.11, 8.1, -2.42], ["Al", -14.12, -5.03, -12.03], ["Al", -13.03, -10.01, -9.63], ["Al", -9.91, 0.99, 0.01], ["Al", -14.12, -7.0, -9.62], ["Al", -8.1, 6.99, -2.42], ["Al", -7.0, 2.05, -0.03], ["Al", -7.02, 3.95, -2.45], ["Al", -11.13, -3.96, -12.02], ["Al", -17.25, 4.08, -0.06], ["Al", -3.99, 5.01, -2.41], ["Al", -15.92, 0.86, -0.01], ["Al", -8.25, -0.98, -14.36], ["Al", -11.11, -8.08, -9.59], ["Al", -16.05, -0.93, -12.04], ["Al", -9.99, -11.08, -9.61], ["Al", -11.1, -9.97, -7.23], ["Al", -8.11, -5.1, -12.01], ["Al", -6.99, -10.01, -9.66], ["Al", -3.88, 0.86, 0.0], ["Al", -8.06, -6.98, -9.61], ["Al", -17.11, -8.22, -9.6], ["Al", -3.98, -6.94, -12.08], ["Al", -5.04, -4.05, -12.08], ["Al", -14.12, -11.1, -7.3], ["Al", -19.1, -3.84, -9.6], ["Al", -19.13, -1.95, -12.14], ["Al", -14.11, -13.0, -4.85], ["Cu", -18.11, -6.04, -8.46], ["Cu", -6.04, -0.02, -10.82], ["Cu", -15.09, -2.98, -10.83], ["Cu", -15.09, -3.0, -8.43], ["Cu", -12.08, 0.01, -13.23], ["Cu", -12.1, 0.02, -10.84], ["Cu", -15.08, -9.04, -6.03], ["Cu", -15.08, -9.06, -3.63], ["Cu", -12.06, -6.03, -8.42], ["Cu", -12.06, -6.04, -6.02], ["Cu", -9.06, -3.03, -10.78], ["Cu", -9.05, -9.01, -6.04], ["Cu", -15.11, 3.03, -8.44], ["Cu", -7.95, -5.01, -7.22], ["Cu", -5.99, -6.08, -8.43], ["Cu", -6.01, -6.1, -6.03], ["Cu", -18.1, 0.0, -8.44], ["Cu", -18.09, -0.03, -6.04], ["Cu", -15.11, -3.02, -6.03], ["Cu", -15.11, -3.07, -3.64], ["Cu", -12.1, 0.01, -8.42], ["Cu", -12.11, 0.01, -6.0], ["Cu", -9.07, 3.0, -10.82], ["Cu", -9.09, 2.98, -8.42], ["Cu", -12.05, -6.03, -3.63], ["Cu", -12.03, -6.02, -1.23], ["Cu", -9.1, -2.97, -6.04], ["Cu", -9.05, -3.03, -3.63], ["Cu", -6.05, -0.01, -8.41], ["Cu", -6.03, -0.01, -6.0], ["Cu", -6.06, -6.05, -3.63], ["Cu", -12.11, 6.01, -6.02], ["Cu", -3.03, -3.03, -5.99], ["Cu", -6.04, 6.0, -8.37], ["Cu", -15.11, 3.03, -6.04], ["Cu", -15.1, 3.06, -3.63], ["Cu", -15.1, -3.07, -1.21], ["Cu", -3.07, 2.92, -3.57], ["Cu", -12.08, -0.01, -3.59], ["Cu", -9.13, 3.01, -6.01], ["Cu", -9.1, 3.02, -3.62], ["Cu", -7.09, 1.99, -4.83], ["Cu", -12.06, -6.01, 1.17], ["Cu", -12.05, -5.94, 3.56], ["Cu", -11.1, -3.89, 2.37], ["Cu", -9.05, -3.0, -1.21], ["Cu", -8.98, -2.98, 1.19], ["Cu", -6.03, -0.02, -3.6], ["Cu", -6.05, 0.01, -1.2], ["Cu", -9.12, 9.03, -6.04], ["Cu", -9.1, 9.03, -3.62], ["Cu", -2.02, -0.99, -0.01], ["Cu", -15.1, 3.07, -1.19], ["Cu", -12.09, 6.05, -3.62], ["Cu", -12.05, 6.06, -1.23], ["Cu", -12.01, 0.01, 1.16], ["Cu", -15.05, -9.04, -8.43], ["Cu", -9.05, 3.03, -1.22], ["Cu", -12.09, -6.02, -10.82], ["Cu", -6.04, 6.01, -3.62], ["Cu", -9.08, -3.06, -13.21], ["Cu", -12.04, -12.01, -8.43], ["Cu", -12.07, -12.04, -6.04], ["Cu", -9.05, -9.03, -10.81], ["Cu", -9.04, -9.02, -8.42], ["Cu", -3.06, 2.97, -1.2], ["Cu", -6.03, -6.07, -10.84], ["Cu", -13.07, -2.01, 2.39], ["Cu", -9.07, 3.09, -15.63], ["Cu", -9.1, 3.01, -13.22]]}, "run_times": ["relaxations with the learned potential PET-MAD, and not DFT, 4 runs (210 atoms): 43 to 61 s each on 4 vCPUs (AMD EPYC).", "PBEsol relaxation, in VASP, 5 runs (210 atoms): 405 to 6,982 s each on 32 vCPUs (AMD EPYC, Intel Xeon).", "r²SCAN single point with optical matrix elements, in VASP, 6 runs (210 atoms): 1,344 to 3,639 s each on 32 vCPUs (AMD EPYC, Intel Xeon).", "PBEsol single point with optical matrix elements, in VASP, 6 runs (210 atoms): 1,350 to 3,094 s each on 32 vCPUs (AMD EPYC, Intel Xeon).", "LDA single point with optical matrix elements, in VASP, 6 runs (210 atoms): 1,351 to 1,854 s each on 32 vCPUs (AMD EPYC, Intel Xeon)."]}